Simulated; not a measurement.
{"formula": "Ba2MnZrS5", "space_group": "Cmc2_1", "property": "magnetic ground state among collinear orders", "method": {"name": "r²SCAN+rVV10", "program": "dft", "known_error": "On insulators without a U in our tests, it told rightly whether a magnet has a net moment or is an antiferromagnet in 124 of 135, missed measured ordered moments by 0.4 μB on average, and gave an order to 9 of 22 that really have none. Its competing phases and elements may have used one too. Put on one zero, their energies agreed within 0.13 meV per atom in nine of ten, but about one magnetic run in fifty ended in another state."}, "notes": ["The moments are spins alone, and a site's is that within a sphere whose radius is about 0.4 of its atom's shortest bond.", "A label such as S3 counts that element's sites, in the structure's order.", "Without a U, the gap in r²SCAN+rVV10 of a compound with moments on an open d shell can be several times too narrow."], "caution": "Some of these results are doubtful; see the notes after them.", "structure": {"cell": {"a": 4.003, "b": 17.737, "c": 12.677}, "sites": [["Ba", "4a", 0, 0.1101, 0], ["Ba", "4a", 0, 0.1279, 0.3745], ["Mn", "4a", 0, 0.4409, 0.2395], ["Zr", "4a", 0, 0.2081, 0.6681], ["S", "4a", 0, 0.0614, 0.6382], ["S", "4a", 0, 0.2867, 0.0357], ["S", "4a", 0, 0.3079, 0.3062], ["S", "4a", 0, 0.3472, 0.6835], ["S", "4a", 0, 0.5004, 0.4025]], "relaxed_in": "r²SCAN+rVV10", "starting_structure": "a calculated one from the Alexandria database"}, "values": {"magnetic_order": "antiferromagnetic", "kind_of_order_is_decided_in_this_method": true, "net_moment_μB_per_formula_unit": 0.0, "site_moments_μB": {"Mn": [4.01, -4.01], "S3": [0.04, -0.04], "S5": [0.03, -0.03]}, "list_of_orders": [{"order": "the ground state's order (spins opposed in all of the Mn–Mn pairs at 4.01 Å, none at 6.68 Å and half at 9.08 Å)", "energy_meV_per_magnetic_atom": -51}, {"order": "spins opposed in all of the Mn–Mn pairs at 4.01 Å, half at 6.68 Å and half at 9.08 Å", "energy_meV_per_magnetic_atom": -50}, {"order": "spins opposed in all of the Mn–Mn pairs at 4.01 Å, all at 6.68 Å and half at 9.08 Å", "energy_meV_per_magnetic_atom": -49}, {"order": "spins opposed in none of the Mn–Mn pairs at 4.01 Å, all at 6.68 Å and all at 9.08 Å", "energy_meV_per_magnetic_atom": -3.2}, {"order": "parallel spins", "energy_meV_per_magnetic_atom": 0}]}, "ground_state": {"method": "r²SCAN+rVV10", "program": "dft", "energy_above_hull_meV_per_atom": 30}, "notes_on_the_results": {"notes": ["By their coarse meshes of k-points, the list's energies can be several meV off.", "Spins are opposed in all of the Mn–Mn pairs at 4.00 Å. The spins form alternating (110) layers, 3.9 Å apart.", "This is the lowest state found from nine collinear starts. The list's distances and energies, per Mn, are from rougher runs with fewer k-points, on the structure relaxed from parallel spins. With the two compared states relaxed and with the full k-points, this state lies 54 meV per Mn below parallel spins. The list leaves out further states, from −2.6 up."]}}